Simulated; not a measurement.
{"formula": "SrCaO2", "space_group": "R-3m", "property": "band gap", "method": {"name": "HSE06, without phonons or spin–orbit coupling, but for the values that name the coupling", "program": "dft", "known_error": "In our tests on four oxides of alkali or alkaline-earth metals to which it gave over 4 eV, HSE06 was 1.0 to 1.7 eV narrower than the measured band gap."}, "notes": ["Coordinates of k are in the reciprocal axes of the conventional cell.", "In hindsight, the tests on four oxides probably overstate HSE06's error by about a fifth, since for Li₂O and CaO they set its indirect gap against a measured one that is probably direct. With its direct gaps for those two, HSE06 is about 0.8 to 1.35 eV too narrow."], "caution": "The crystal's structure or ground state is in some doubt; see the notes after the results.", "structure": {"cell": {"a": 3.517, "c": 17.289}, "sites": [["Sr", "3a", 0, 0, 0], ["Ca", "3b", 0, 0, 0.5], ["O", "6c", 0, 0, 0.2451]], "relaxed_in": "r²SCAN", "starting_structure": "a calculated one from the Alexandria database"}, "values": {"band_gap_eV": 4.94, "gap_type": "indirect", "valence_top_at": "Γ", "conduction_bottom_at": "zone-boundary point k = (0, 0.5, 1)", "least_direct_gap_eV": 5.19, "least_direct_gap_at": "zone-boundary point k = (0, 0.5, 1)", "band_gap_with_spin_orbit_eV": 4.93}, "ground_state": {"method": "r²SCAN", "program": "dft", "energy_above_hull_meV_per_atom": 28, "band_gap_eV": 3.9, "magnetic_order": "none"}, "notes_on_the_results": {"notes": ["The gap with spin–orbit coupling is HSE06's, less the 0.01 eV that the coupling takes from the gap in r²SCAN on this structure.", "The remaining notes are on the crystal's structure and ground state.", "Learned potentials relaxed some other structures of this formula and put them higher, and DFT didn't calculate them, so one may still be lower."]}, "run_times": {"this_property": ["HSE06 single point (4 atoms, 108 k-points): 5 s on 16 vCPUs (AMD EPYC).", "r²SCAN+SOC single point with band energies (4 atoms, 196 k-points, with a search for the band edges): 14 s on 4 vCPUs (AMD EPYC).", "Together these used 2.3 vCPU-minutes.", "Of these, the runs added for a study of the band edges with spin–orbit coupling used 56 vCPU-seconds."]}}